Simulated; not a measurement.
{"formula": "La4Mg5Ge6", "space_group": "Cmc2_1", "property": "electric field gradients and quadrupole couplings", "method": {"name": "r²SCAN", "program": "dft", "known_error": "In our tests on 74 crystals, 83 quadrupole couplings of various elements lay typically 10% from the measured ones, and within 25% four times in five, though small ones can be far off."}, "notes": ["The gradients are for atoms at rest. Vzz is the tensor's principal value of largest size. A coupling is the size of eQVzz/h, for the isotope's tabulated quadrupole moment Q (Stone, IAEA, INDC(NDS)-0833, 2021). A site's number counts its element's sites in the structure's order."], "caution": "Some of these results are doubtful; see the notes after them.", "structure": {"cell": {"a": 4.513, "b": 20.185, "c": 16.257}, "sites": [["La", "4a", 0, 0.0118, 0], ["La", "4a", 0, 0.0319, 0.2623], ["La", "4a", 0, 0.1668, 0.8013], ["La", "4a", 0, 0.1764, 0.4426], ["Mg", "4a", 0, 0.1539, 0.1219], ["Mg", "4a", 0, 0.3006, 0.1199], ["Mg", "4a", 0, 0.3413, 0.7622], ["Mg", "4a", 0, 0.3512, 0.4809], ["Mg", "4a", 0, 0.4403, 0.1667], ["Ge", "4a", 0, 0.1147, 0.619], ["Ge", "4a", 0, 0.2233, 0.9802], ["Ge", "4a", 0, 0.2289, 0.2626], ["Ge", "4a", 0, 0.4289, 0.625], ["Ge", "4a", 0, 0.4339, 0.8957], ["Ge", "4a", 0, 0.4447, 0.3501]], "relaxed_in": "r²SCAN", "starting_structure": "a measured one from the Crystallography Open Database"}, "values": {"sites": {"La1": {"Vzz_1e21_V_per_m2": 4.88, "asymmetry": 0.5, "Vzz_axis": "at 24° to its shortest bond (to Ge)", "isotope": "139La", "quadrupole_coupling_size_MHz": 24.3, "highest_NQR_line_MHz": 5.07}, "La2": {"Vzz_1e21_V_per_m2": 8.55, "asymmetry": 0.13, "Vzz_axis": "at 63° to its shortest bond (to Ge)", "isotope": "139La", "quadrupole_coupling_size_MHz": 42.6, "highest_NQR_line_MHz": 9.11}, "La3": {"Vzz_1e21_V_per_m2": -5.51, "asymmetry": 0.82, "Vzz_axis": "at 18° to its shortest bond (to Ge)", "isotope": "139La", "quadrupole_coupling_size_MHz": 27.4, "highest_NQR_line_MHz": 5.46}, "La4": {"Vzz_1e21_V_per_m2": -4.38, "asymmetry": 0.84, "Vzz_axis": "at 69° to its shortest bond (to Ge)", "isotope": "139La", "quadrupole_coupling_size_MHz": 21.8, "highest_NQR_line_MHz": 4.32}, "Mg1": {"Vzz_1e21_V_per_m2": 0.86, "asymmetry": 0.49, "isotope": "25Mg", "quadrupole_coupling_size_MHz": 4.14, "highest_NQR_line_MHz": 1.19}, "Mg2": {"Vzz_1e21_V_per_m2": 0.73, "asymmetry": 0.86, "isotope": "25Mg", "quadrupole_coupling_size_MHz": 3.53, "highest_NQR_line_MHz": 0.956}, "Mg3": {"Vzz_1e21_V_per_m2": 1.29, "asymmetry": 0.54, "isotope": "25Mg", "quadrupole_coupling_size_MHz": 6.22, "highest_NQR_line_MHz": 1.77}, "Mg4": {"Vzz_1e21_V_per_m2": 1.0, "asymmetry": 0.42, "isotope": "25Mg", "quadrupole_coupling_size_MHz": 4.81, "highest_NQR_line_MHz": 1.4}, "Mg5": {"Vzz_1e21_V_per_m2": 1.4, "asymmetry": 0.51, "isotope": "25Mg", "quadrupole_coupling_size_MHz": 6.75, "highest_NQR_line_MHz": 1.94}, "Ge1": {"Vzz_1e21_V_per_m2": -5.3, "asymmetry": 0.25, "isotope": "73Ge", "quadrupole_coupling_size_MHz": 25.1, "highest_NQR_line_MHz": 4.16}, "Ge2": {"Vzz_1e21_V_per_m2": 3.88, "asymmetry": 0.67, "isotope": "73Ge", "quadrupole_coupling_size_MHz": 18.4, "highest_NQR_line_MHz": 2.95}, "Ge3": {"Vzz_1e21_V_per_m2": 5.26, "asymmetry": 0.21, "isotope": "73Ge", "quadrupole_coupling_size_MHz": 24.9, "highest_NQR_line_MHz": 4.14}, "Ge4": {"Vzz_1e21_V_per_m2": 2.29, "asymmetry": 0.05, "isotope": "73Ge", "quadrupole_coupling_size_MHz": 10.8, "highest_NQR_line_MHz": 1.81}, "Ge5": {"Vzz_1e21_V_per_m2": 11.1, "asymmetry": 0.34, "isotope": "73Ge", "quadrupole_coupling_size_MHz": 52.5, "highest_NQR_line_MHz": 8.66}, "Ge6": {"Vzz_1e21_V_per_m2": 8.4, "asymmetry": 0.74, "isotope": "73Ge", "quadrupole_coupling_size_MHz": 39.8, "highest_NQR_line_MHz": 6.33}}}, "ground_state": {"method": "r²SCAN", "program": "dft", "energy_above_hull_meV_per_atom": 0, "magnetic_order": "none"}, "notes_on_the_results": {"notes": ["At Mg1, Mg2, Mg3, Mg4, Mg5, Ge1, Ge2, Ge3, Ge4, Ge5 and Ge6, a coarser mesh of k-points may change the gradient by up to a quarter, or by 0.04 × 10²¹ V/m² where it is small.", "Where the asymmetry is near 1, Vzz's sign and axis say little.", "The remaining notes are on the crystal's structure and ground state.", "The ground state's bands, in r²SCAN, touch or overlap only slightly, and that functional can close a real gap."]}, "run_times": {"this_property": ["r²SCAN single point with electric field gradients, 2 runs (30 atoms): 60 s (80 k-points) and 85 s (160 k-points) on 16 vCPUs (AMD EPYC)."]}}